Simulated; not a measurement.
{"formula": "Lu2O3", "space_group": "Ia-3", "property": "the elastic constants, and the bulk, shear and Young's moduli", "method": {"name": "small strains, starting from the crystal as relaxed in PBEsol", "program": "our DFT code", "run_in": "PBEsol", "as_run": ["Our DFT code strained the relaxed crystal, in PBEsol."], "in_general": "The cell is strained slightly along each independent direction, its atoms are relaxed, and the elastic constants are read from the stresses, in the ground state's own method and magnetic order. The moduli are Hill's means for a dense polycrystal at 0 K. They say how a perfect crystal gives at first, and nothing of when it yields or breaks. Our DFT code, VASP or ABINIT gives the forces and stresses, and our own scripts fit the constants to them. Outside our DFT code they also relax the atoms, and they correct VASP's stress for its cutoff."}, "notes": ["Our DFT code strained the relaxed crystal, in PBEsol."], "structure": {"cell": {"a": 10.315}, "sites": [["Lu", "8a", 0, 0, 0], ["Lu", "24d", 0.2833, 0, 0.25], ["O", "48e", 0.0976, 0.1417, 0.6297]], "relaxed_in": "PBEsol", "starting_structure": "a published one from the Crystallography Open Database, whose coordinates are uncertain"}, "values": {"bulk_modulus_in_GPa": 161, "shear_modulus_in_GPa": 72, "Young's_modulus_in_GPa": 188}, "notes_on_the_results": {"notes": ["Elastic constants in GPa (atoms relaxed under strains of about 1%): C₁₁ = 242, C₁₂ = 120, C₄₄ = 80.3.", "A polycrystal, by Hill's mean: bulk modulus 161 GPa, shear modulus 72.0 GPa, Young's modulus 188 GPa, Poisson's ratio 0.30."]}, "run_times": {"this_calculation": ["Our DFT code, PBEsol relaxation in a fixed cell for the elastic constants, 3 runs (40 atoms, 32 k-points): from 22 s (3 steps) to 35 s (4 steps) on 16 vCPUs, summing to 82 s."]}}